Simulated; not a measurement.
{"formula": "C14H9N3O3", "space_group": "P2_1", "property": "Bader charges", "method": {"name": "r²SCAN+rVV10, with Bader's analysis of the density", "program": "our DFT code", "known_error": "In our tests on over 100 crystals, our DFT code's and VASP's mean charges of an element differed by 0.01 e in the median, and by about 0.3 e at most, in perchlorates, where our DFT code's match a calculation with all the electrons."}, "notes": ["Sites are numbered by element in the order of the structure's list, and are given only where an element's atoms differ by 0.05 e or more.", "A Bader charge is not an oxidation state: in a salt it's usually smaller, and in an alloy it also counts how the atoms share the space.", "Our own script averages the atoms' charges, and gives any maximum of the density on a bond between two like atoms of a non-metal or metalloid to those atoms.", "The remaining notes are on the crystal's structure and ground state.", "In a crystal of molecules, the gap in r²SCAN+rVV10 was typically 35 to 45% narrower than by G₀W₀ in our tests."], "values": {"mean_charges_e": {"C": 0.25, "H": 0.1, "O": -0.73, "N": -0.73}, "charges_of_unlike_sites_e": {"C1": -0.04, "C2": -0.03, "C3": 0.03, "C4": -0.01, "C5": 0.49, "C6": -0.01, "C7": 0.5, "C8": -0.03, "C9": 0.23, "C10": 1.24, "C11": 0.02, "C12": 0.48, "C13": -0.04, "C14": 0.7, "H1": 0.15, "H2": 0.07, "H3": 0.08, "H4": 0.07, "H5": 0.07, "H6": 0.14, "H7": 0.13, "H8": 0.08, "H9": 0.08, "O1": -1.19, "O2": -0.48, "O3": -0.52, "N1": -1.31, "N2": 0.36, "N3": -1.25}, "mean_basin_volumes_Å3": {"C": 10.1, "H": 6.3, "O": 15.5, "N": 13.2}}, "structure": {"cell": {"a": 5.874, "b": 5.417, "c": 17.93, "beta": 93.38}, "sites": [["C", "2a", 0.0288, -0.0058, 0.4116], ["C", "2a", 0.0514, 0.1642, 0.3555], ["C", "2a", 0.0729, 0.9872, 0.1712], ["C", "2a", 0.0778, 0.1114, 0.8857], ["C", "2a", 0.0884, 0.302, 0.8341], ["C", "2a", 0.1028, 0.6038, 0.0676], ["C", "2a", 0.1209, 0.8404, 0.6602], ["C", "2a", 0.1624, 0.5, 0.5445], ["C", "2a", 0.2529, 0.9698, 0.1247], ["C", "2a", 0.2701, 0.1534, 0.7303], ["C", "2a", 0.2726, 0.782, 0.0729], ["C", "2a", 0.3144, 0.8463, 0.6159], ["C", "2a", 0.3309, 0.6738, 0.5577], ["C", "2a", 0.4628, 0.1657, 0.6858], ["H", "2a", 0.0592, 0.1405, 0.2093], ["H", "2a", 0.1125, 0.4564, 0.027], ["H", "2a", 0.1597, 0.8556, 0.4227], ["H", "2a", 0.2011, 0.1695, 0.3231], ["H", "2a", 0.1747, 0.3685, 0.4994], ["H", "2a", 0.2086, 0.9703, 0.8885], ["H", "2a", 0.4165, 0.7763, 0.0382], ["H", "2a", 0.4034, 0.7999, 0.3009], ["H", "2a", 0.4773, 0.6816, 0.5236], ["O", "2a", 0.27, 0.3164, 0.7881], ["O", "2a", 0.4325, 0.2982, 0.1849], ["O", "2a", 0.4258, 0.6581, 0.9155], ["N", "2a", 0.1022, 1.0006, 0.7181], ["N", "2a", 0.4314, 0.1552, 0.1321], ["N", "2a", 0.4836, 0.0163, 0.6297]], "relaxed_in": "r²SCAN+rVV10", "starting_structure": "a measured one from the Crystallography Open Database"}, "ground_state": {"method": "r²SCAN+rVV10", "program": "our DFT code", "energy_above_hull_meV_per_atom": 372, "magnetic_order": "none"}, "run_times": {"this_property": ["Our DFT code, r²SCAN+rVV10 single point with Bader charges (58 atoms, 80 k-points): 41 s on 16 vCPUs (AMD EPYC)."]}}